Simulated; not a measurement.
{"formula": "NbAuZn4", "space_group": "P6/mmm", "property": "orbital make-up of the electronic states", "method": {"name": "r²SCAN, with Löwdin's projections of the states", "program": "our DFT code", "known_error": "In our tests on 61 crystals, our DFT code and VASP agreed within 0.05 eV on a centre and 1 point on a share nine times in ten, but another choice of orbitals often changes a share by 10 to 60% of itself, and typically moves a centre by 0.1 eV, or by 0.3 for an early metal's d and 0.7 for a metal's p."}, "notes": ["Our DFT code projects the states on free atoms' orbitals, made orthogonal by Löwdin's method, and our own script averages over energy, so counts and shares are approximate.", "A shell's centre is the mean energy of the middle 80% of its filled states, over all its element's atoms, and its marks are the means around their 10% and 90% points. Its count includes its share of the bonds, so a formally empty shell has one too.", "In our tests against measurement (in arXiv:1505.05245 and arXiv:2007.11150), r²SCAN put the d states of Zn and Cd 1.6 to 3.2 eV too high.", "Energies are from the Fermi level, and states are counted down to −12 eV, or −17 for Nb 4d and Zn 3d. A shell may have gaps between its marks, so its centre is a mean and needn't be a level. Weight in a distant band can pull a mark far out, and the centre too.", "Densities of states are of both spins, and are converged to about 5%, except beside narrow peaks and in dips. Those at the Fermi level are averaged over about 0.1 eV, so beside a steep edge they take in its tail.", "The rest of the states lies in shells that aren't named, such as most elements' outer s, or in no orbital, as between the atoms. Most metals' empty p shells aren't projected on, so their neighbours' counts and shares take in part of that weight.", "These states are calculated without spin–orbit coupling, which would split Au 5d."], "values": {"filled_shells": {"Nb 4d": {"electrons_per_atom": 5.3, "centre_eV": -2.11, "lower_mark_eV": -6.3, "upper_mark_eV": -0.3}, "Au 5d": {"electrons_per_atom": 9.7, "centre_eV": -4.98, "lower_mark_eV": -6.6, "upper_mark_eV": -3.5}, "Zn 3d": {"electrons_per_atom": 10.0, "centre_eV": -7.72, "lower_mark_eV": -8.3, "upper_mark_eV": -7.0}}, "states_at_the_fermi_level_per_eV_per_atom": 0.35, "mean_states_per_eV_per_atom_in_ranges_from_the_fermi_level": {"−1.5 to 0 eV": 0.47, "−0.3 to 0 eV": 0.4, "0 to 0.3 eV": 0.33, "0 to 1.5 eV": 0.41}, "shares_at_the_fermi_level_percent": {"Nb 4d": 62, "Au 5d": 4, "Zn 3d": 2, "the rest": 32}, "states_at_the_fermi_level_per_eV_per_atom_of_its_element": {"Nb 4d": 1.3, "Au 5d": 0.093, "Zn 3d": 0.011}}, "structure": {"cell": {"a": 4.219, "c": 5.928}, "sites": [["Nb", "1a", 0, 0, 0], ["Au", "1b", 0, 0, 0.5], ["Zn", "4h", "1/3", "2/3", 0.2424]], "relaxed_in": "r²SCAN", "starting_structure": "a calculated one from the Alexandria database"}, "ground_state": {"method": "r²SCAN", "program": "our DFT code", "energy_above_hull_meV_per_atom": 88, "magnetic_order": "none"}, "notes_on_the_results": {"notes": ["Within 1.5 eV of the Fermi level the density of states, per eV and atom and averaged over about 0.1 eV, is highest (0.85) at −1.30 eV. It stays above half of that from −1.58 to −1.12 eV, which reaches beyond those 1.5 eV. Within 1.5 eV of the Fermi level it is lowest (0.24) at −1.00 eV."]}, "run_times": {"this_property": ["Our DFT code, r²SCAN single point with density of states (6 atoms, 600 k-points, 3,564-point k-mesh for the density of states): 31 s on 4 vCPUs (Intel Xeon)."]}}